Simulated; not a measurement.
{"formula": "YFe4Si2", "space_group": "Pnnm", "property": "magnetocrystalline anisotropy and orbital moments", "method": {"name": "r²SCAN with spin–orbit coupling, in the projected form, by second variation, summed by tetrahedra, without the spins' canting", "program": "dft", "known_error": "On 20 ferromagnetic metals in our tests, given their measured structures and orders, it had the measured easy direction for 16 and the anisotropy constant within a factor of two for 10, but another order can reverse its sign. r²SCAN has no unique form for spins that can tilt. On 60 random magnets with small cells, in the DFT code but with smearing, older PAW data and coarser k-meshes, the spin–orbit part in its multicollinear form, which we trust less, differed from the projected form's by a median of 21%, and had the other sign for 6."}, "notes": ["These values belong to the calculated collinear order, which may well not be the real one, and another order would have others.", "An element's sites are numbered as they come in the structure.", "The remaining notes are on the crystal's structure and ground state.", "r²SCAN puts the magnetic metals Cr, Fe and Co too low in energy beside many of their compounds, so one that has been made can seem unstable, most of all where that element is among its competing phases.", "r²SCAN can give a metal moments that are too large, or that the real one lacks, and can choose the wrong order."], "caution": "Some of these results are doubtful; see the notes after them.", "structure": {"cell": {"a": 6.529, "b": 7.627, "c": 4.002}, "sites": [["Y", "2a", 0, 0, 0], ["Fe", "4g", 0.1472, 0.3772, 0], ["Fe", "4g", 0.4433, 0.1519, 0], ["Si", "4g", 0.2451, 0.6845, 0]], "relaxed_in": "r²SCAN", "starting_structure": "a calculated one from the Materials Project"}, "values": {"anisotropy_constant_MJ_per_m3": 0.0069, "anisotropy_energy_meV_per_magnetic_atom": 0.0011, "hard_axis": "c", "direction_is_clear_of_the_k_point_error": false, "spin_magnetisation_T": 1.07, "orbital_moments_μB": {"spins along b": {"Y": -0.009, "Fe1": 0.056, "Fe2": 0.048, "Si": -0.003}, "spins along a": {"Y": -0.011, "Fe1": 0.054, "Fe2": 0.054, "Si": -0.002}}}, "ground_state": {"method": "r²SCAN", "program": "dft", "energy_above_hull_meV_per_atom": 31, "magnetic_order": "ferromagnetic", "kind_of_order_is_decided_in_this_method": false}, "notes_on_the_results": {"notes": ["Spin–orbit coupling is added to the collinear state by second variation. In r²SCAN the spin moments within atomic spheres are Y −0.11, Fe1 2.58, Fe2 2.37, Si −0.07 μB.", "The easiest direction comes out as b. Spins along a cost 0.0011 meV per magnetic atom more, and along c, the hardest, 0.1394. The barrier between the first two is K = 0.007 MJ/m³, to within about 0.011 from the k-points and how they are summed. K is too near its error, so which direction is easier isn't settled.", "In meV per magnetic atom, the energy along a less that along b is made of −0.0046 from spin–orbit coupling in second variation with smearing, +0.0033 from removing the smearing and +0.0023 from the dipolar fields between the atoms (without a sample's shape). Half the change in each element's spin–orbit energy is Y −0.0016, Fe −0.0056, Si +0.0019. That splits what two elements cause together equally between them, and would add up to the first part if second order were exact. The shares leave out what removing the smearing adds, so they are at best a rough guide to which element causes the anisotropy.", "Orbital moments are means over a site's atoms, projected on orthogonalised (Löwdin) atomic orbitals, in second variation, and positive where parallel to the atom's spin.", "The anisotropy field 2|K|/M would be 0.0162 T and the hardness 0.09, but no field, magnetic hardness or energy product is given as a value, since K's sign isn't settled.", "The dipolar part is summed over the spin density of the run without spin–orbit coupling. It leaves out each atom's field on itself, taking an atom to be all the points that lie nearest to it. With touching spheres as the atoms, it would be +0.0015 meV per magnetic atom, in place of +0.0023.", "In its projected form, r²SCAN sees the spin density only along the direction that is being tested, so a tilt of the spins away from that direction has no exchange field. Symmetry lets the spins cant when they lie along some of these directions. The projected form leaves out the energy of that canting, which can exceed the whole anisotropy, and reverse its sign.", "The finest k-mesh has 2,000 points. The directions' energies are summed on it by tetrahedra, which have no smearing but converge more slowly with the k-mesh. The density, the spin and orbital moments and the elements' shares have a Gaussian smearing of 0.1 eV. The PAW data and the cutoff, of 561 eV, are the defaults of the DFT code.", "The anisotropy is for 0 K, and includes the dipolar energy. We haven't tested the orbital moments against measurements. The anisotropy belongs to the distorted crystal, and can be quite different in space group P4_2/mnm, with which the relaxation began.", "The remaining notes are on the crystal's structure and ground state.", "The crystal's relaxation began in space group P4_2/mnm with 14 atoms in the primitive cell, and didn't keep that symmetry."]}, "run_times": {"this_property": ["r²SCAN single point (14 atoms, 250 k-points, spin-polarised): 35 s on 8 vCPUs (Intel Xeon).", "NumPy and SciPy, dipolar sum over the spin density: 7 s on 8 vCPUs (Intel Xeon).", "r²SCAN single point with force-theorem magnetic anisotropy, continued from the converged state (14 atoms, 250 k-points, 2,000-point k-mesh for the non-self-consistent bands, spin-polarised): 5.9 min on 8 vCPUs (Intel Xeon).", "Together these used 53 vCPU-minutes."]}}